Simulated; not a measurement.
{"formula": "Ta2C", "space_group": "P-3m1", "property": "relaxed structure and ground state", "method": {"name": "HSEsol", "program": "dft", "in_general": "The crystal is relaxed with density functional theory in a plane-wave PAW code, using HSEsol, a hybrid of PBEsol with a quarter of exact exchange at short range, with spin. DFT starts from a learned potential's guess (PET-MAD or PET-OMat) where that lies near the starting structure, and from the starting structure too where the guess goes far. A few collinear magnetic orders are tried wherever a moment survives, and the relaxation keeps the starting symmetry unless such an order lowers it. All this is at 0 K, for perfectly ordered crystals, without zero-point energy, spin–orbit coupling, a Hubbard U or long-range dispersion forces. Here r²SCAN relaxes each crystal first and searches its magnetic orders. HSEsol then relaxes it again on a coarser k-mesh, and its energy is corrected to the usual mesh by the change that r²SCAN shows between the two. In HSE06, where we tested it, that leaves an error of about 2 meV per atom in an insulator, and up to 20 in a metal. Where both functionals give a crystal no moments and a gap of over 0.15 eV, and r²SCAN shows that the coarser mesh displaces its structure, that is corrected in the same way.", "caveats": ["HSEsol keeps HSE06's screening length, which HSE06's authors chose partly by its agreement with 13 solids' measured band gaps."]}, "notes": ["HSEsol began from r²SCAN's result, and ran on a coarser k-mesh. Its energy is corrected to the usual mesh by the change that r²SCAN shows between the two, which in a metal leaves it uncertain by 5 to 20 meV per atom."], "values": {"volume_Å3_per_atom": 13.51, "density_g_per_cm3": 15.31, "formation_energy_eV_per_atom": -0.789, "band_gap_eV": 0.0, "magnetic_order": "none"}, "structure": {"cell": {"a": 3.089, "c": 4.906}, "sites": [["Ta", "2d", "1/3", "2/3", 0.2527], ["C", "1a", 0, 0, 0]], "relaxed_in": "HSEsol", "starting_structure": "a measured one from the Crystallography Open Database", "before_relaxation": {"space_group": "P-3m1", "cell": {"a": 3.106, "c": 4.946}, "sites": [["Ta", "2d", "1/3", "2/3", 0.252], ["C", "1a", 0, 0, 0]]}}, "measured": ["Measured at an unlisted temperature: a = 3.106 Å and c = 4.946 Å (Zeitschrift für Kristallographie - New Crystal Structures 216, 329, 2001; COD 8101059). The relaxed volume is 1.9% smaller. In the measured cell, the relaxed fractional coordinates put every atom within 0.01 Å of its measured place."], "notes_on_the_results": {"notes": ["Relaxed Ta₂C: space group P-3m1, 3 atoms in the primitive cell, 13.51 Å³ per atom, 15.31 g/cm³", "Neighbours: Ta has 3 C at 2.17 Å and 12 Ta (3 at 3.01, 3 at 3.05 and 6 at 3.09 Å). C has 6 Ta at 2.17 Å [CTa₆ octahedron].", "Formation energy: −0.789 eV per atom, from bcc Ta (space group Im-3m) and graphite (space group P6_3/mmc).", "Magnetism: no moments. No lower state with moments came from a search in r²SCAN, or from a start with high spins in HSEsol.", "r²SCAN had relaxed the crystal to 13.80 Å³ per atom.", "Band gap (HSEsol): none, so it is a metal."]}, "run_times": {"this_calculation": ["r²SCAN single point, 6 runs (3 atoms): from 2 s (847 k-points, light settings) to 12 s (6,174 k-points) on 4 vCPUs, summing to 39 s.", "r²SCAN relaxation (3 atoms, 1,125 k-points, 6 steps): 10 s on 4 vCPUs (Intel Xeon).", "r²SCAN relaxation (3 atoms, 6,174 k-points, 5 steps): 8 s on 16 vCPUs (AMD EPYC).", "HSEsol single point, 3 runs (3 atoms, 700 k-points): from 35 s to 57 s (both of those: spin-polarised) on 16 vCPUs, summing to 2.1 min.", "HSEsol relaxation (3 atoms, 700 k-points, 6 steps): 84 s on 16 vCPUs (AMD EPYC).", "Together these used 62 vCPU-minutes."]}}